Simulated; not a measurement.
{"formula": "Ga7BN8", "space_group": "Cm", "property": "core-level binding energy in X-ray photoemission", "of": {"line": "N 1s"}, "method": {"name": "HSE06 without the valence electrons' spin–orbit coupling, with a core electron taken out of one atom in a supercell of 64 atoms, and the valence electrons relaxed (ΔSCF)", "program": "dft", "known_error": "In our tests without moments, this calculation in HSE06 missed 25 measured lines of B to Ti by 0.45 eV on average, mostly on the low side."}, "notes": ["The hole leaves the supercell charged. The DFT code adds 0.43 eV for its periodic images, with the electrons' permittivity of 5.4 to 5.5 that it gives in r²SCAN.", "Counted from the valence band's top, an energy tells as much of that top as of the atom's charge, and a spectrum that is counted from the Fermi level would lie higher.", "The sites of N are numbered as the structure lists them, and a value without a site is the mean over its atoms.", "The energies are the calculation's own, with no measured line to set their scale. In the supercell, the DFT code's search for a lower state of the electrons was off. Satellites, vibrations and surfaces are left out.", "The remaining notes are on the crystal's structure and ground state.", "The gap in r²SCAN is typically 20 to 30% too narrow, by our tests."], "values": {"binding_energy_from_the_valence_band_top_eV": 394.79, "binding_energy_from_the_valence_band_top_by_site_eV": {"N1": 394.63, "N2": 394.88, "N3": 394.96, "N4": 394.58, "N5": 394.97, "N6": 394.67}, "counted_from": "the valence band's top"}, "structure": {"cell": {"a": 10.127, "b": 6.215, "c": 7.377, "beta": 133.1}, "sites": [["Ga", "2a", 0, 0, 0], ["Ga", "2a", 0.0972, 0, 0.6761], ["Ga", "2a", 0.5184, 0, 0.0025], ["Ga", "4b", 0.2661, 0.2506, 0.5136], ["Ga", "4b", 0.3446, 0.2446, 0.1737], ["B", "2a", 0.5934, 0, 0.6744], ["N", "2a", 0.3287, 0, 0.0038], ["N", "2a", 0.4301, 0, 0.6711], ["N", "2a", 0.792, 0, 0.9683], ["N", "2a", 0.9101, 0, 0.6752], ["N", "4b", 0.0777, 0.2775, 0.5267], ["N", "4b", 0.1548, 0.2452, 0.1754]], "relaxed_in": "r²SCAN", "starting_structure": "an ordered model of a disordered alloy, made by putting other elements into a structure from the Materials Project or the Crystallography Open Database and relaxing it with the learned potential PET-OMat"}, "ground_state": {"method": "r²SCAN", "program": "dft", "energy_above_hull_meV_per_atom": 136, "magnetic_order": "none"}, "notes_on_the_results": {"notes": ["The same calculation in plain r²SCAN gives a mean of 395.80 eV. Part of that difference is the core's own, and alike in all of the element's crystals."]}, "run_times": {"this_property": ["HSE06 single point (16 atoms, 32 k-points): 24 s on 16 vCPUs (AMD EPYC).", "r²SCAN DFPT permittivity and Born charges with their ground state (16 atoms, 108 k-points, further k-points of its own for the field's response): 20 s on 16 vCPUs (AMD EPYC).", "pydefect, image-charge correction: 2 s on 4 vCPUs (AMD EPYC).", "HSE06 ΔSCF core-level binding energy from a ground state and a spin-polarised core-hole run, 6 runs (64 atoms, 8 k-points): 17 to 32 min each on 16 vCPUs (AMD EPYC), summing to 2.2 h.", "r²SCAN single point (16 atoms, 32 k-points): 6 s on 4 vCPUs (AMD EPYC).", "r²SCAN ΔSCF core-level binding energy from a ground state and a spin-polarised core-hole run, 6 runs (64 atoms, 8 k-points): 51 to 73 s each on 16 vCPUs (AMD EPYC), summing to 6.0 min.", "Together these used 38 vCPU-hours."]}}